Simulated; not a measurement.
{"formula": "C6H14ClNO", "space_group": "P2_1", "property": "electric field gradients and quadrupole couplings", "method": {"name": "r²SCAN+rVV10", "program": "dft", "known_error": "In our tests on 74 crystals, 83 quadrupole couplings of various elements lay typically 10% from the measured ones, and within 25% four times in five, though small ones can be far off."}, "notes": ["The gradients are for atoms at rest. Vzz is the tensor's principal value of largest size. A coupling is the size of eQVzz/h, for the isotope's tabulated quadrupole moment Q (Stone, IAEA, INDC(NDS)-0833, 2021). A site's number counts its element's sites in the structure's order.", "Our tests had no ²H, and no ¹⁴N in a molecule. Where water or a CH₃, NH₃ or NH₄ group turns, a measured coupling is an average, and can be far smaller.", "The remaining notes are on the crystal's structure and ground state.", "In a crystal of molecules, the gap in r²SCAN+rVV10 was typically 35 to 45% narrower than by G₀W₀ in our tests."], "caution": "Some of these results are doubtful; see the notes after them.", "values": {"sites": {"C1": {"Vzz_1e21_V_per_m2": 3.68, "asymmetry": 0.2}, "C2": {"Vzz_1e21_V_per_m2": -0.77, "asymmetry": 0.99}, "C3": {"Vzz_1e21_V_per_m2": 3.73, "asymmetry": 0.26}, "C4": {"Vzz_1e21_V_per_m2": 3.43, "asymmetry": 0.11}, "C5": {"Vzz_1e21_V_per_m2": 3.93, "asymmetry": 0.13}, "C6": {"Vzz_1e21_V_per_m2": -0.62, "asymmetry": 0.85}, "H1": {"Vzz_1e21_V_per_m2": 2.38, "asymmetry": 0.04, "isotope": "2H", "quadrupole_coupling_size_MHz": 0.164, "highest_NQR_line_MHz": 0.125}, "H2": {"Vzz_1e21_V_per_m2": 2.63, "asymmetry": 0.06, "isotope": "2H", "quadrupole_coupling_size_MHz": 0.181, "highest_NQR_line_MHz": 0.139}, "H3": {"Vzz_1e21_V_per_m2": 2.63, "asymmetry": 0.02, "isotope": "2H", "quadrupole_coupling_size_MHz": 0.182, "highest_NQR_line_MHz": 0.137}, "H4": {"Vzz_1e21_V_per_m2": 2.32, "asymmetry": 0.03, "isotope": "2H", "quadrupole_coupling_size_MHz": 0.16, "highest_NQR_line_MHz": 0.121}, "H5": {"Vzz_1e21_V_per_m2": 2.66, "asymmetry": 0.01, "isotope": "2H", "quadrupole_coupling_size_MHz": 0.184, "highest_NQR_line_MHz": 0.138}, "H6": {"Vzz_1e21_V_per_m2": 2.69, "asymmetry": 0.07, "isotope": "2H", "quadrupole_coupling_size_MHz": 0.186, "highest_NQR_line_MHz": 0.142}, "H7": {"Vzz_1e21_V_per_m2": 2.53, "asymmetry": 0.07, "isotope": "2H", "quadrupole_coupling_size_MHz": 0.175, "highest_NQR_line_MHz": 0.134}, "H8": {"Vzz_1e21_V_per_m2": 2.69, "asymmetry": 0.09, "isotope": "2H", "quadrupole_coupling_size_MHz": 0.186, "highest_NQR_line_MHz": 0.143}, "H9": {"Vzz_1e21_V_per_m2": 2.52, "asymmetry": 0.05, "isotope": "2H", "quadrupole_coupling_size_MHz": 0.174, "highest_NQR_line_MHz": 0.133}, "H10": {"Vzz_1e21_V_per_m2": 2.72, "asymmetry": 0.06, "isotope": "2H", "quadrupole_coupling_size_MHz": 0.188, "highest_NQR_line_MHz": 0.144}, "H11": {"Vzz_1e21_V_per_m2": 2.69, "asymmetry": 0.09, "isotope": "2H", "quadrupole_coupling_size_MHz": 0.186, "highest_NQR_line_MHz": 0.144}, "H12": {"Vzz_1e21_V_per_m2": 2.77, "asymmetry": 0.02, "isotope": "2H", "quadrupole_coupling_size_MHz": 0.192, "highest_NQR_line_MHz": 0.145}, "H13": {"Vzz_1e21_V_per_m2": 2.71, "asymmetry": 0.02, "isotope": "2H", "quadrupole_coupling_size_MHz": 0.187, "highest_NQR_line_MHz": 0.141}, "H14": {"Vzz_1e21_V_per_m2": 2.65, "asymmetry": 0.09, "isotope": "2H", "quadrupole_coupling_size_MHz": 0.183, "highest_NQR_line_MHz": 0.141}, "O": {"Vzz_1e21_V_per_m2": -18.8, "asymmetry": 0.92, "isotope": "17O", "quadrupole_coupling_size_MHz": 11.6, "highest_NQR_line_MHz": 3.12}, "N": {"Vzz_1e21_V_per_m2": -2.39, "asymmetry": 0.93, "isotope": "14N", "quadrupole_coupling_size_MHz": 1.18, "highest_NQR_line_MHz": 1.16}, "Cl": {"Vzz_1e21_V_per_m2": -3.04, "asymmetry": 0.08, "Vzz_axis": "at 86° to the line to its nearest atom, an H", "isotope": "35Cl", "quadrupole_coupling_size_MHz": 6.0, "highest_NQR_line_MHz": 3.0}}}, "structure": {"cell": {"a": 6.5, "b": 7.117, "c": 8.582, "beta": 101.77}, "sites": [["C", "2a", -0.0113, -0.0038, 0.2979], ["C", "2a", 0.1464, 0.4373, 0.5854], ["C", "2a", 0.3284, 0.5456, 0.9138], ["C", "2a", 0.3576, 0.5386, 0.625], ["C", "2a", 0.4247, 0.5047, 0.3646], ["C", "2a", 0.4661, 0.5, 0.7962], ["H", "2a", 0.0289, 0.4832, 0.9497], ["H", "2a", 0.0165, 0.1479, 0.3016], ["H", "2a", 0.0621, 0.4706, 0.4648], ["H", "2a", 0.1398, 0.3033, 0.874], ["H", "2a", 0.1726, 0.285, 0.5928], ["H", "2a", 0.14, 0.9247, 0.3211], ["H", "2a", 0.2955, 0.696, 0.9168], ["H", "2a", 0.3115, 0.3951, 0.3152], ["H", "2a", 0.3287, 0.6906, 0.6073], ["H", "2a", 0.4015, 0.4987, 0.0332], ["H", "2a", 0.3475, 0.6414, 0.3401], ["H", "2a", 0.3892, 0.0817, 0.1722], ["H", "2a", 0.5106, 0.3514, 0.8061], ["H", "2a", 0.4398, 0.9985, 0.6922], ["O", "2a", 0.5012, 0.48, 0.5302], ["N", "2a", 0.1214, 0.4495, 0.8674], ["Cl", "2a", 0.12, 0.0166, 0.8602]], "relaxed_in": "r²SCAN+rVV10", "starting_structure": "a measured one from the Crystallography Open Database"}, "ground_state": {"method": "r²SCAN+rVV10", "program": "dft", "energy_above_hull_meV_per_atom": 124, "magnetic_order": "none"}, "notes_on_the_results": {"notes": ["Among the atoms of Cl, Vzz lies along 2 different directions.", "By Löwdin's projections, Cl's p orbital along the axis of Vzz holds 1.95 electrons, and the two across it 1.87 each on average. These counts move charge from anions to cations, so they compare only between sites with like neighbours, and to about 0.03 electron. In our tests an imbalance of under 0.2 electron followed the gradient poorly.", "Where the asymmetry is near 1, Vzz's sign and axis say little.", "The remaining notes are on the crystal's structure and ground state.", "Its volume ends 7% smaller than in the measured structure from which it began. The calculation leaves out thermal and zero-point expansion.", "Learned potentials relaxed some other structures of this formula and put them higher, and DFT didn't calculate them, so one may still be lower."]}, "run_times": {"this_property": ["r²SCAN+rVV10 single point with electric field gradients (46 atoms, 120 k-points): 27 s on 16 vCPUs (Intel Xeon).", "r²SCAN+rVV10 single point (46 atoms, 120 k-points): 39 s on 16 vCPUs (Intel Xeon).", "Together these used 18 vCPU-minutes."]}}